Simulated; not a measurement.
{"property": "XPS core-level shifts at a defect", "host": "germanium", "formula": "Ge", "space_group": "Fd-3m", "defect": "B on a site of Ge next to Sb on a site of Ge", "symbol": "B_Ge–Sb_Ge(0)", "charge": 0, "series": ["Core-level shifts of Sb in germanium", "Core-level shifts of B in germanium", "Core-level shifts of the host's atoms around a guest on a site of Ge next to Sb on a site of Ge in germanium"], "method": "Every value is calculated by DFT, and not measured, in the plane-wave PAW program VASP 6.6.1. The cell has 216 sites, on the measured lattice (at 298 K, doi:10.1107/S0021889875010965), with one mean-value k-point, a cutoff of 410 eV, a finer grid for the density than usual and the PAW files B_GW, Ge_GW and Sb_d_GW. The Ge that gets a hole has Ge_d_GW instead, whose d shell is in the valence, both with the hole and without, but not in the relaxation or the table of atoms. The start is the lowest state of this charge in an earlier search of many sites, shapes and spins, in r²SCAN and HSE06. Its relaxation is in the meta-GGA r²SCAN, as a closed shell. That state's bonds, charges and core levels are used to choose at most three atoms, within 5.5 Å of the defect. On that structure, r²SCAN, the screened hybrid HSE06 and the GGA PBEsol give each one's binding energy as the difference of two total energies (ΔSCF), without and with a whole core hole. Its electron leaves the cell, the valence electrons relax, and the atoms and the other core electrons are held. The hole has no spin, and there is no spin–orbit coupling. Such an energy holds a constant of the PAW file, so only its shift is given, from a reference in the same supercell. Our own code aligns each cell with the perfect one by its far atoms' core levels, and takes out the potential of a charged defect's images, as Kumagai and Oba's point charges (Phys. Rev. B 89, 195205) in the crystal's calculated static permittivity. Bader charges are from critic2, with the smooth valence density summed in the whole density's basins, so they can differ from all-electron ones. The warm-ups start from neutral atoms' density, which in a charged cell draws a harmless warning from VASP's mixer (BRMIX).", "definitions": "A positive shift is to a higher binding energy. It's that between two peaks of one sample, with one Fermi level, in the limit of few defects. A defect that moves the Fermi level also moves all the peaks together, which isn't counted. A charged defect's own potential is counted, with no screening by free carriers or by a nearby defect of the other sign. The initial-state part is from the Kohn–Sham core level in the ground state, and the screening part is the rest, which is negative where the electrons screen the hole better than at the reference. The final state is the one that an SCF with a closed shell reached, and there are no satellites, widths or intensities. Few atoms lie beside a dilute defect, so a shift doesn't show that its peak could be seen. A small v is a vacancy.", "lab_check": "This method missed its lab check, whose mark was a mean miss of 25%. On 36 shifts of a host's atom with one or two known bonds changed, r²SCAN's mean miss was 0.63 eV, or 56% of the measured shifts' mean size (59% in HSE06 and 52% in PBEsol). Of the 34 that were measured at 0.3 eV or more, it gave 33 the right sign and 1 almost no shift, but it gave the smaller shift of Si–H in silicon the wrong sign. All are lines of O, C, Si, Ge or As, so no metal's line was checked, and none was measured at a lone defect in a bulk crystal. They are of the same bond at a surface, at an interface or in a film, where its strain, screening and charge differ. Our shift was too large in 13 of the 14 where our defect was charged (mostly O–H), and too small in 15 of the 22 where it was neutral. On 6 shifts between two forms of a guest, mostly in heavily doped or implanted samples, r²SCAN's mean miss was 2.55 eV (89%), with every sign right. Most of that miss is from two shifts in SiO₂ between forms of opposite charge, which it made about 2.5 times too large.", "known_error": "In our tests in r²SCAN, a cell about twice as large moved 35 shifts at 16 charged defects by a mean 0.02 eV (1.5% of their mean size) and at most 0.08, and 12 shifts at 6 neutral ones by a mean 0.04 eV (6%) and at most 0.15, at a deep defect in silicon. A cutoff of 600 eV with harder PAW files for the light elements moved 20 shifts by a mean 0.01 eV (0.7%). Like atoms' core levels in the perfect cells differ by up to 0.04 eV, and mostly by under 0.01, so a shift of under 0.1 eV means little. Searching 61 defects again, with three times the random moves, found a lower state at 7 of their 183 stable charges (4%).", "notes": ["With one k-point, atoms that should be alike beside a deep defect in silicon can differ in their places and shifts, and the most shifted of them is the one given. This host's narrow gap probably gives it the same error.", "In our test on one pair of gas molecules, the frozen core of this PAW file for B made the B 1s shift 7% larger than all-electron ΔSCF's in PySCF."], "lines": [{"line": "Sb 3d", "atom": "Sb1", "which": "the defect's own Sb", "neighbours_in_r²SCAN": "1 B at 2.33 Å and 3 Ge at 2.65 Å", "Bader_charge_in_r²SCAN_e": 0.1, "against": "the line of Sb_Ge(+1) in the same crystal", "shift_eV": {"r²SCAN": -0.24, "HSE06": -0.24, "PBEsol": -0.21}, "agreement_between_methods": "The three methods agree on the sign. They span 0.03 eV, or 13% of their mean size.", "parts_in_r²SCAN_eV": {"initial_state": -0.26, "screening": 0.02}, "alignment_and_images_included_in_r²SCAN_eV": -0.17, "reference_sites_in_r²SCAN": [{"neighbours": "4 Ge at 2.62 to 2.63 Å", "Bader_charge_e": -0.01}]}, {"line": "B 1s", "atom": "B2", "which": "the defect's own B", "neighbours_in_r²SCAN": "3 Ge at 2.14 Å and 1 Sb at 2.33 Å", "Bader_charge_in_r²SCAN_e": -0.31, "against": "the line of B_Ge(-1) in the same crystal", "shift_eV": {"r²SCAN": 0.45, "HSE06": 0.46, "PBEsol": 0.41}, "agreement_between_methods": "The three methods agree on the sign. They span 0.05 eV, or 11% of their mean size.", "parts_in_r²SCAN_eV": {"initial_state": 0.46, "screening": -0.01}, "alignment_and_images_included_in_r²SCAN_eV": 0.17, "reference_sites_in_r²SCAN": [{"neighbours": "4 Ge at 2.14 to 2.15 Å", "Bader_charge_e": -0.29}]}, {"line": "Ge 2p", "atom": "Ge8", "which": "the Ge whose bonds the defect changes most, or one of several such, which is on or near a site of its own, 2.6 Å from the nearest part of the defect", "neighbours_in_r²SCAN": "3 Ge at 2.44 to 2.46 Å and 1 Sb at 2.65 Å", "Bader_charge_in_r²SCAN_e": -0.01, "against": "the line of Ge in the perfect crystal", "shift_eV": {"r²SCAN": 0.18, "HSE06": 0.19, "PBEsol": 0.17}, "agreement_between_methods": "The three methods agree on the sign. They span 0.02 eV, or 11% of their mean size.", "parts_in_r²SCAN_eV": {"initial_state": 0.2, "screening": -0.02}, "alignment_and_images_included_in_r²SCAN_eV": 0.0, "reference_sites_in_r²SCAN": [{"neighbours": "4 Ge at 2.45 Å", "Bader_charge_e": 0.0}]}], "structure_in_r²SCAN": {"shape": "One Sb lies on a 4-fold site of Ge, with 1 B at 2.33 Å and 3 Ge at 2.65 Å. One B lies on a 4-fold site of Ge, with 3 Ge at 2.14 Å and 1 Sb at 2.33 Å. Those two atoms are 2.33 Å apart.", "largest_force_eV_per_Å": 0.02, "triplet_above_the_closed_shell_at_this_structure_and_k_point_eV": 0.68, "nearest_and_most_shifted_atoms": {"columns": "atom, x, y and z (Å from the defect's middle), Bader charge (e), and initial-state shift (eV; B 1s, Ge 2p and Sb 3d) from its own site in the perfect crystal, or for one of the defect's own atoms from its reference. The initial-state shifts of Ge are rough here, with the d shell frozen, which has moved them by up to 0.6 eV, or more than their size", "rows": ["Sb1 -0.671 -0.671 0.672 +0.10 -0.26", "B2 0.672 0.672 -0.671 -0.31 +0.46", "Ge3 1.862 1.862 0.647 +0.12 -0.05", "Ge4 1.862 -0.647 -1.862 +0.12 -0.05", "Ge5 -0.646 1.862 -1.862 +0.12 -0.05", "Ge6 -2.284 0.670 2.284 -0.01 +0.22", "Ge7 -2.283 -2.284 -0.670 -0.01 +0.22", "Ge8 0.670 -2.284 2.284 -0.01 +0.22", "Ge9 3.379 3.379 -0.585 -0.01 -0.07", "Ge10 3.379 0.585 -3.379 -0.01 -0.07", "Ge11 0.586 3.379 -3.379 -0.01 -0.07", "Ge12 -2.167 3.369 -0.609 -0.01 -0.01", "Ge13 -2.167 0.609 -3.369 -0.01 -0.01", "Ge14 3.369 0.609 2.168 -0.01 -0.01", "Ge15 0.609 3.369 2.168 -0.01 -0.01", "Ge16 3.369 -2.167 -0.609 -0.01 -0.01", "Ge17 -3.653 -3.654 0.841 +0.00 +0.09", "Ge18 -3.653 -0.841 3.655 +0.00 +0.09", "Ge19 -0.840 -3.654 3.654 +0.00 +0.09", "Ge20 4.821 2.011 -2.011 -0.01 -0.08", "Ge21 2.011 2.011 -4.821 -0.01 -0.08"]}, "references": {"B_Ge(-1)": "One B lies on a 4-fold site of Ge, with 4 Ge at 2.14 to 2.15 Å.", "Sb_Ge(+1)": "One Sb lies on a 4-fold site of Ge, with 4 Ge at 2.62 to 2.63 Å."}, "primitive_cell_Å": ["0.0000 2.8289 -2.8289", "-2.8285 -2.8288 0.0000", "0.0000 2.8289 2.8289"], "supercell_matrix": [[3, 6, 3], [3, 0, 3], [3, 0, -3]], "nearest_image_Å": 17}, "run_times": ["r²SCAN relaxation in VASP, with core levels and a triplet's single point, 3 runs (216 atoms): 1,087 to 1,957 s each on 16 vCPUs (AMD EPYC, Intel Xeon).", "r²SCAN relaxation of the perfect cell in VASP, with core levels (216 atoms): 403 s on 16 vCPUs (AMD EPYC).", "r²SCAN single point in VASP, and its Bader charges in critic2, 4 runs (216 atoms): 745 to 1,095 s each on 16 vCPUs (AMD EPYC).", "r²SCAN single points without a core hole and with each, in VASP, from a semilocal warm-up, 5 runs (216 atoms): 751 to 1,481 s each on 16 vCPUs (AMD EPYC, Intel Xeon).", "HSE06 single point without a core hole, in VASP, from a semilocal warm-up, 6 runs (216 atoms): 1,335 to 3,844 s each on 16 vCPUs (AMD EPYC, Intel Xeon).", "HSE06 single point with a core hole, in VASP, from a semilocal warm-up, 6 runs (216 atoms): 1,981 to 3,524 s each on 16 vCPUs (AMD EPYC, Intel Xeon).", "PBEsol single points without a core hole and with each, in VASP, from a semilocal warm-up, 5 runs (216 atoms): 379 to 595 s each on 16 vCPUs (AMD EPYC).", "PBEsol single point without a core hole, in VASP, from a semilocal warm-up (216 atoms): 180 s on 16 vCPUs (AMD EPYC)."]}